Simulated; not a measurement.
{"formula": "Bi2FeF8", "space_group": "C2/m", "property": "effective masses", "method": {"name": "r²SCAN+U+rVV10 without spin–orbit coupling or phonons, as the bare bands' conductivity masses, averaged over each edge's carriers at 300 K", "program": "The DFT code and BoltzTraP2 26.3.1"}, "notes": ["A carrier's mass is the harmonic mean over directions.", "The distance to the next band is the least at one k-point, among the states within 0.1 eV of the edge.", "Spin–orbit coupling on its heavy atoms can change the masses markedly.", "The moments are held in their order, which a real crystal may have lost at 300 K. Another order, even of nearly the same energy, can halve or double a heavy mass.", "Values are capped at 50 mₑ. A heavier mass is only rough, and the interpolation's noise can make it far too light.", "These masses can depend strongly on the U, and with the same U two codes differed by a quarter in one of our tests. Real carriers in such a crystal may hop as small polarons, which are left out.", "The remaining notes are on the crystal's structure and ground state.", "In our tests on five chlorides and bromides, the gap in r²SCAN with a U was up to 1.5 eV too narrow. We have tested no fluoride, whose gap may be several eV too narrow.", "With spin–orbit coupling a gap in r²SCAN+U+rVV10 is usually too narrow, so it needn't be nearer the real one than the gap without.", "r²SCAN+U+rVV10 can choose the wrong magnetic order, or give one to a crystal that really has none."], "caution": "Some of these results are doubtful; see the notes after them.", "structure": {"cell": {"a": 13.512, "b": 3.991, "c": 5.222, "beta": 111.87}, "sites": [["Bi", "4i", 0.3396, 0, 0.3418], ["Fe", "2a", 0, 0, 0], ["F", "4i", 0.0932, 0, 0.4172], ["F", "4i", 0.1501, 0, 0.947], ["F", "4i", 0.2883, 0, 0.7027], ["F", "4i", 0.4911, 0, 0.2335]], "relaxed_in": "r²SCAN+U+rVV10 (U = 2.5 eV on Fe)", "starting_structure": "a calculated one from the Alexandria database"}, "values": {"electron_mass_mₑ": 0.79, "electron_masses_by_direction_mₑ": {"at 10° from c": 0.61, "along b": 0.7, "at 10° from the normal to the bc plane": 1.4}, "electron_density_of_states_mass_mₑ": 0.83, "effective_density_of_conduction_states_at_300_K_per_cm3": 1.9e+19, "distance_to_the_next_conduction_band_of_its_spin_eV": 0.48, "hole_mass_mₑ": 30, "hole_masses_by_direction_mₑ": {"along c": 18, "along b": 24, "normal to the bc plane": "over 50"}, "hole_density_of_states_mass_mₑ": 18, "effective_density_of_valence_states_at_300_K_per_cm3": 1.9e+21, "distance_to_the_next_valence_band_of_its_spin_eV": 1.77}, "ground_state": {"method": "r²SCAN+U+rVV10", "program": "dft", "energy_above_hull_meV_per_atom": 50, "magnetic_order": "antiferromagnetic"}, "notes_on_the_results": {"notes": ["Holes: 17.9 mₑ along c, 24.5 along b and 430 normal to the bc plane, with a harmonic mean of 30.3. Their density-of-states mass, with all bands and valleys, is 17.7 mₑ. At the edge's own wavevector, the next band of its spin lies 1.91 eV lower. Among the states within 0.1 eV of the edge, that vertical distance falls to about 1.77 eV.", "The magnetic cell is twice as large as the crystal's primitive cell. That folds the bands, so the next band can be the same one, brought from another wavevector.", "The remaining notes are on the crystal's structure and ground state.", "The crystal's relaxation moved far from the starting structure.", "The crystal's strongest bonds, judged by their lengths, formed layers before its relaxation, and now form a three-dimensional network.", "Another structure of this formula, one built by analogy with a form of FeSb₂F₈, in space group C2/m too but with its atoms arranged differently, lies 12 meV per atom below the crystal.", "Against the structure on which the magnetic orders were first compared, the lowest one's relaxation strains the crystal by up to 2.6% and shifts atoms by up to 0.08 Å."], "on_the_method": {"known_error": "We have no test on magnets or on bands as narrow as its holes', whose masses depend strongly on the functional and the U, and whose real carriers often hop as small polarons."}}, "run_times": {"this_property": ["r²SCAN+U+rVV10 single point with band energies, 6 runs (22 atoms, 168 k-points, spin-polarised): from 13 s (bands at 1 k-point) to 74 s (bands at 320 k-points) on 16 vCPUs, summing to 4.1 min.", "BoltzTraP2, band interpolation and Boltzmann transport (22 atoms, 4 bands, 545 irreducible k-points): 11 s on 4 vCPUs (AMD EPYC).", "Together these used 66 vCPU-minutes."]}}